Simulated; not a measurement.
{"formula": "NiV3(PO4)6", "space_group": "P1", "property": "band gap", "method": {"name": "HSE06, without phonons or spin–orbit coupling", "program": "dft", "known_error": "In our tests on 44 magnetic insulators of 3d metals, HSE06 missed the measured gap, mostly an edge of absorption, by 0.7 eV on average, and was usually too wide."}, "notes": ["HSE06 can hold up moments and open a false gap in a compound that is really a metal, as many with one d electron or a mixed valence are.", "Coordinates of k are in the reciprocal axes of the conventional cell.", "The remaining notes are on the crystal's structure and ground state.", "r²SCAN+U can choose the wrong magnetic order, or give one to a crystal that really has none.", "With a U, an order of the d orbitals can distort a crystal far more than it really does."], "caution": "The crystal's structure or ground state is in some doubt; see the notes after the results.", "structure": {"cell": {"a": 8.195, "b": 8.241, "c": 8.537, "alpha": 61.47, "beta": 89.79, "gamma": 60.5}, "sites": [["Ni", "1a", 0, 0, 0], ["V", "1a", 0.2161, 0.5616, 0.6549], ["V", "1a", 0.4918, 0.0112, 0.4852], ["V", "1a", 0.7108, 0.5732, 0.1382], ["P", "1a", 0.1052, 0.0693, 0.3093], ["P", "1a", 0.3221, 0.0672, 0.8227], ["P", "1a", 0.3811, 0.5059, 0.3152], ["P", "1a", 0.604, 0.5118, 0.8162], ["P", "1a", 0.8241, 0.7956, 0.3127], ["P", "1a", 0.8843, 0.7929, 0.8181], ["O", "1a", 0.0861, 0.6546, 0.7982], ["O", "1a", 0.1286, 0.0445, 0.1443], ["O", "1a", 0.1484, 0.8619, 0.49], ["O", "1a", 0.1613, 0.0256, 0.8392], ["O", "1a", 0.1954, 0.6702, 0.1571], ["O", "1a", 0.2553, 0.1223, 0.3377], ["O", "1a", 0.2562, 0.2903, 0.8025], ["O", "1a", 0.3563, 0.4853, 0.5008], ["O", "1a", 0.3636, 0.0973, 0.6382], ["O", "1a", 0.4431, 0.4689, 0.7973], ["O", "1a", 0.4663, 0.2756, 0.345], ["O", "1a", 0.5141, 0.8887, 0.9853], ["O", "1a", 0.5298, 0.7385, 0.6357], ["O", "1a", 0.5481, 0.5469, 0.2822], ["O", "1a", 0.5871, 0.544, 0.9816], ["O", "1a", 0.6229, 0.9167, 0.3406], ["O", "1a", 0.7304, 0.9053, 0.6372], ["O", "1a", 0.8022, 0.3376, 0.8376], ["O", "1a", 0.8263, 0.6295, 0.274], ["O", "1a", 0.8344, 0.9783, 0.1534], ["O", "1a", 0.8631, 0.617, 0.9802], ["O", "1a", 0.8642, 0.9697, 0.8436], ["O", "1a", 0.901, 0.2701, 0.2728], ["O", "1a", 0.986, 0.6545, 0.497]], "relaxed_in": "r²SCAN+U (U = 2.4 eV on Ni and 1 eV on V)", "starting_structure": "a calculated one from the Materials Project"}, "values": {"band_gap_eV": 1.89, "gap_type": "direct", "valence_top_at": "zone-boundary point k = (0, 0.5, 0)", "conduction_bottom_at": "zone-boundary point k = (0, 0.5, 0)", "least_direct_gap_eV": 1.89, "sizes_of_the_largest_moments_within_atomic_spheres_μB": {"Ni": 0.96}}, "ground_state": {"method": "r²SCAN+U", "program": "dft", "energy_above_hull_meV_per_atom": 60, "band_gap_eV": 0.46, "magnetic_order": "ferromagnetic"}, "notes_on_the_results": {"notes": ["Both edges belong to the majority spin.", "The valence bands are as high at a point near k = (0.19, −0.24, 0), to within 0.01 eV.", "The remaining notes are on the crystal's structure and ground state.", "The crystal's relaxation began in space group R3 with 34 atoms in the primitive cell, and didn't keep that symmetry.", "The spins lie 8.2 Å or more apart and hardly couple, so they would be paramagnetic at all but the lowest temperatures."]}, "run_times": {"this_property": ["HSE06 single point with band energies (34 atoms, 3×3×3 k-mesh, bands at 9 k-points, spin-polarised): 3.5 min on 16 vCPUs (AMD EPYC)."]}}